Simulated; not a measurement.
{"formula": "LaMnPt2", "space_group": "R-3m", "property": "plasma frequency and Fermi velocity", "method": {"name": "r²SCAN", "program": "The DFT code and BoltzTraP2 26.3.1", "known_error": "In our tests on 28 metals, its plasma frequencies missed the measured ones by 13% in the median and were mostly too high, most of all in the magnets Fe and FeSn, at 1.7 and 2.6 times the measured."}, "notes": ["BoltzTraP2 interpolated the bands from 988 irreducible k-points. The sums over the Fermi surface are at 300 K, without spin–orbit coupling, averaged over magnetic domains. The plasma frequency is Drude's, unscreened. All electrons are taken to have one mean free path λ, which isn't calculated. Correlations that make electrons heavier are left out.", "These are the figures of the magnetic order that is given, and can change much with that order.", "The remaining notes are on the crystal's structure and ground state.", "r²SCAN can give a metal moments that are too large, or that the real one lacks, and can choose the wrong order."], "caution": "The crystal's structure or ground state is in some doubt; see the notes after the results.", "structure": {"cell": {"a": 4.404, "c": 15.14}, "sites": [["La", "3a", 0, 0, 0], ["Mn", "3b", 0, 0, 0.5], ["Pt", "6c", 0, 0, 0.2103]], "relaxed_in": "r²SCAN", "starting_structure": "a calculated one from the Alexandria database"}, "values": {"plasma_frequency_eV": 3.41, "rms_fermi_velocity_1e5_m_per_s": 5.2, "resistivity_times_mean_free_path_1e-16_ohm_m2": 23.4, "lowest_plasma_frequency_eV": 2.8, "highest_plasma_frequency_eV": 3.68, "resistivity_times_mean_free_path_along_best_axis_1e-16_ohm_m2": 20.2, "resistivity_times_mean_free_path_along_worst_axis_1e-16_ohm_m2": 33.9}, "ground_state": {"method": "r²SCAN", "program": "dft", "energy_above_hull_meV_per_atom": 39, "magnetic_order": "antiferromagnetic"}, "notes_on_the_results": {"notes": ["The plasma frequency is 3.68 eV in the ab plane and 2.80 along c, with a root mean square of 3.41. On their own k-mesh, these sums have 0.35 states per eV and atom at the Fermi level.", "The resistivity times λ is 20.2 × 10⁻¹⁶ Ω m² in the ab plane and 33.9 along c, with a harmonic mean of 23.4.", "The remaining notes are on the crystal's structure and ground state.", "In its magnetic order, a distortion strains the crystal by up to 0.3% and shifts atoms by up to 0.01 Å, which is averaged out in the structure that is given."]}, "run_times": {"this_property": ["r²SCAN single point with band energies, 6 runs (8 atoms, 576 k-points, spin-polarised): from 17 s (bands at 134 k-points) to 38 s (bands at 320 k-points) on 16 vCPUs, summing to 2.8 min.", "BoltzTraP2, band interpolation and Boltzmann transport, 3 runs (8 atoms, 8 bands): from 7 s (134 irreducible k-points) to 11 s (988 irreducible k-points) on 4 vCPUs (Intel Xeon), summing to 25 s.", "Together these used 46 vCPU-minutes."]}}